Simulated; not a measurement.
{"formula": "CsNiF3", "space_group": "R-3m", "property": "electronic permittivity and Born charges", "method": {"name": "HSE06 perturbation theory, with the ions held, on the structure from r²SCAN+U (U = 2.4 eV on Ni), in its magnetic order", "program": "dft", "known_error": "In our tests of HSE06 on 15 magnetic insulators, beside four in which it gave no value or didn't finish, the electronic permittivity was typically 6% from the measured one, and no crystal's mean error was much over 10%, except in two compounds of Eu, whose values were 20 and 51% too high."}, "notes": ["The indices and the reflectance, at normal incidence, hold well below the gap and above the vibrations, and the polarisability is by Clausius and Mossotti's relation. A single permittivity is a mean over directions, and the single index and the reflectance follow from the mean electronic permittivity. The principal indices are listed lowest first, and the birefringence is their spread.", "Tensors have x along a and y in the plane of a and b, and a Born tensor is that of the atom at its site's listed position, with a row for each direction of the field. An element's sites are numbered in the structure's order.", "The structure's stability wasn't tested in HSE06.", "The remaining notes are on the crystal's structure and ground state.", "In our tests on five chlorides and bromides, the gap in r²SCAN with a U was up to 1.5 eV too narrow. We have tested no fluoride, whose gap may be several eV too narrow.", "r²SCAN+U can choose the wrong magnetic order, or give one to a crystal that really has none."], "values": {"electronic_permittivity": 2.41, "refractive_index": 1.55, "principal_refractive_indices": [1.547, 1.547, 1.565], "birefringence": 0.018, "reflectance_below_the_gap": 0.047, "electronic_polarisability_Å3_per_formula_unit": 6.19, "electronic_permittivity_tensor": [[2.39, 0, 0], [0, 2.39, 0], [0, 0, 2.45]], "born_charges_e": [{"site": "Cs1", "mean": 1.4, "tensor": [[1.45, 0, 0], [0, 1.45, 0], [0, 0, 1.3]]}, {"site": "Cs2", "mean": 1.38, "tensor": [[1.42, 0, 0], [0, 1.42, 0], [0, 0, 1.3]]}, {"site": "Ni1", "mean": 1.97, "tensor": [[1.73, 0, 0], [0, 1.73, 0], [0, 0, 2.45]]}, {"site": "Ni2", "mean": 2.17, "tensor": [[2.09, 0, 0], [0, 2.09, 0], [0, 0, 2.32]]}, {"site": "F1", "mean": -1.21, "tensor": [[-0.94, 0, 0], [0, -1.58, 0.37], [0, 0.4, -1.11]]}, {"site": "F2", "mean": -1.14, "tensor": [[-1.15, 0.14, -0.01], [0.14, -0.99, 0.01], [0.01, 0, -1.28]]}]}, "measured": ["Measured on CsNiF3 (P63/mmc): refractive index 1.5102 (at 589 nm, greatest principal value).", "Measured on CsNiF3 (P63/mmc): refractive index 1.4784 (at 589 nm, middle principal value)."], "structure": {"cell": {"a": 6.149, "c": 22.292}, "sites": [["Cs", "3a", 0, 0, 0], ["Cs", "6c", 0, 0, 0.2147], ["Ni", "3b", 0, 0, 0.5], ["Ni", "6c", 0, 0, 0.3793], ["F", "9e", 0.5, 0, 0], ["F", "18h", 0.1421, 0.8579, 0.5595]], "relaxed_in": "r²SCAN+U (U = 2.4 eV on Ni)", "starting_structure": "a calculated one from the Materials Project"}, "ground_state": {"method": "r²SCAN+U", "program": "dft", "energy_above_hull_meV_per_atom": 0, "magnetic_order": "antiferromagnetic"}, "run_times": {"this_property": ["HSE06 single point (30 atoms, 16 k-points, spin-polarised): 84 s on 16 vCPUs (Intel Xeon).", "HSE06 DFPT permittivity and Born charges with their ground state (30 atoms, 16 k-points, further k-points of its own for the field's response, spin-polarised): 5.2 min on 32 vCPUs (AMD EPYC).", "Together these used 3.1 vCPU-hours."]}}